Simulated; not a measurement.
{"formula": "La8PdAl2", "space_group": "C2/m", "property": "optical response and colour of a metal", "method": {"name": "r²SCAN", "program": "dft", "known_error": "In our tests on 21 metals, its reflectance near 633 nm missed the measured one by 4 percentage points in the median, but by 19 to 28 in copper, TiN and AuAl₂, and in an earlier test by 38 in VN."}, "notes": ["The spectrum is that of independent particles, without local fields or spin–orbit coupling. The free electrons' damping isn't calculated, but taken as 0.1 eV. The transitions between bands are smeared by 0.1 eV, and their lifetimes, which would smooth peaks and dips, are left out.", "A reflectance is a flat surface's at normal incidence, and the colour is that of its mirror reflection in daylight. They and ε are means over polarisations. The film is free-standing and has that mean ε, and the sunlight is AM1.5G. The sphere is far smaller than the wavelength, and a value for a range is a mean over photon energy.", "r²SCAN misplaces the f levels of La, so the transitions from or to them are unreliable.", "The lowest plasmon is taken as the first energy at which ε₁ rises through zero with an ε₂ under 2, or under 5 if that zero is sharp. The strongest peak of energy loss can lie far higher. Over 8 eV ε₁ often grazes zero, so the plasmon can be many eV wide, and another zero could have counted. Its energy hasn't been tested against measurement."], "values": {"unscreened_plasma_energy_of_free_electrons_eV": 2.26, "least_unscreened_plasma_energy_over_polarisations_eV": 2.0, "polarisation_of_plasmon_and_onset": "in the direction in which the crystal conducts best", "lowest_plasmon_eV": 11.33, "interband_onset_eV": null, "reflectance_percent": {"450 nm": 64, "550 nm": 65, "633 nm": 64, "650 nm": 64}, "permittivity_at_633_nm": {"ε1": -8.7, "ε2": 25}, "interband_ε2": {"0.5 eV": 89, "0.75 eV": 60, "1 eV": 45, "1.25 eV": 39, "1.5 eV": 35, "2 eV": 24, "3 eV": 11, "5 eV": 4.9}, "plasmonic_quality_−ε1/ε2_at_633_nm": 0.35, "colour_CIELAB": {"L*": 84, "a*": 0, "b*": 1, "C*": 1}, "sunlight_absorbed_by_an_opaque_piece_percent": 35, "daylight_through_a_10_nm_film_percent": 20, "width_of_hyperbolic_range_eV": 0.0, "absorption_of_a_small_sphere_in_water_um2_per_um3": {"400 to 700 nm": 15, "700 to 1350 nm": 3.9}, "mean_interband_ε2_from_800_to_2500_nm": 51}, "structure": {"cell": {"a": 19.207, "b": 5.331, "c": 6.935, "beta": 106.01}, "sites": [["La", "4i", 0.0928, 0, 0.439], ["La", "4i", 0.1561, 0, 0.9496], ["La", "4i", 0.2883, 0, 0.7329], ["La", "4i", 0.4859, 0, 0.2151], ["Pd", "2a", 0, 0, 0], ["Al", "4i", 0.3202, 0, 0.289]], "relaxed_in": "r²SCAN", "starting_structure": "a calculated one from the Alexandria database"}, "ground_state": {"method": "r²SCAN", "program": "dft", "energy_above_hull_meV_per_atom": 30, "magnetic_order": "none"}, "notes_on_the_results": {"notes": ["The free electrons' plasma energy is 2.26 eV (2.5 at 14° from c, 2.3 at 30° from a and 2.0 along b). The plasmon is given for light polarised in the direction in which the crystal conducts best. With the transitions between bands, the lowest plasmon lies at 11.33 eV, where that polarisation's ε₁ rises through zero and ε₂, with the free electrons' part, is 0.41.", "For light polarised in the direction in which the crystal conducts best, the ε₂ of the transitions between bands is already over 1 at 0.3 eV, the lowest energy that is looked at, so no onset is given. A clear window, in which it stays under 1 just above the plasmon, is looked for only where the plasmon lies under 5 eV.", "The absorption of a small sphere of it in water has no strong, clear peak between 0.5 and 5 eV, but rises to 107 μm² per μm³ by 5 eV. The sphere's plasmon needs ε₁ near −3.5 and a small ε₂.", "From 0.3 eV, the lowest energy that is looked at, to 1.55 eV, ε₁ is negative for one polarisation and positive for another. But to count as hyperbolic it has to be larger in size than ε₂ in both, and no such range is 0.05 eV wide. Within that stretch it comes nearest at 0.49 eV, where ε is −15 + 101i at 4° from a and 13 + 90i along b."]}, "run_times": {"this_property": ["r²SCAN single point with independent-particle optics (11 atoms, 200 k-points, 100-point k-mesh for the optics, 250 bands, k·p interpolation between the k-points): 64 s on 16 vCPUs (AMD EPYC)."]}}